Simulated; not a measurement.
{"formula": "CeSn3", "space_group": "Pm-3m", "property": "relaxed structure and ground state", "method": {"name": "PBE+D3", "program": "dft", "in_general": "The crystal is relaxed with density functional theory in a plane-wave PAW code, using PBE+D3, with spin. That is PBE, a GGA functional, with the D3(BJ) correction for dispersion forces. DFT starts from a learned potential's guess (PET-MAD or PET-OMat) where that lies near the starting structure, and from the starting structure too where the guess goes far. A few collinear magnetic orders are tried wherever a moment survives, and the relaxation keeps the starting symmetry unless such an order lowers it. All this is at 0 K, for perfectly ordered crystals, without zero-point energy, spin–orbit coupling or a Hubbard U."}, "notes": ["Ce's 4f electrons are in the valence. Functionals often place such levels poorly, and we haven't tested PBE+D3 on them."], "values": {"volume_Å3_per_atom": 25.21, "density_g_per_cm3": 8.17, "formation_energy_eV_per_atom": -0.584, "band_gap_eV": 0.0, "magnetic_order": "antiferromagnetic", "net_spin_moment_μB_per_formula_unit": 0.0, "largest_atomic_spin_moment_μB": 0.57}, "structure": {"cell": {"a": 4.655}, "sites": [["Ce", "1a", 0, 0, 0], ["Sn", "3c", 0, 0.5, 0.5]], "relaxed_in": "PBE+D3", "starting_structure": "a measured one from the Crystallography Open Database", "before_relaxation": {"space_group": "Pm-3m", "cell": {"a": 4.711}, "sites": [["Ce", "1a", 0, 0, 0], ["Sn", "3c", 0, 0.5, 0.5]]}}, "measured": ["Measured at an unlisted temperature: a = 4.711 Å (Wyckoff, The Structure of Crystals, supplement to the second edition, 1935; COD 5910151). Cells that old were often given in kX units, and so may be 0.2% too short. The relaxed volume is 3.5% smaller."], "notes_on_the_results": {"notes": ["Relaxed CeSn₃: space group Pm-3m, 4 atoms in the primitive cell, 25.21 Å³ per atom, 8.17 g/cm³", "Neighbours: Ce has 12 Sn at 3.29 Å [cuboctahedron]. Sn has 4 Ce at 3.29 Å and 8 Sn at 3.29 Å [cuboctahedron].", "Formation energy: −0.584 eV per atom, from fcc Ce (space group Fm-3m) and white Sn (space group I4_1/amd; PBE+D3 puts this form 49 meV per atom lower than grey Sn).", "Magnetism: antiferromagnetic, with no net moment. Spins are opposed in all of the Ce–Ce pairs at 4.65 Å and in none at 6.58 Å. The spins form alternating (111) layers, 2.7 Å apart. The moments within atomic spheres, whose radii are about 0.4 of each atom's shortest bond and so grow with it, are Ce ±0.57 μB. A first search missed these moments, which only some starts reach. DFT often gives such a metal moments that the real one lacks, so these may not be real.", "This is the lowest state found from five collinear starts. On the structure relaxed from parallel spins, rougher runs with fewer k-points give the states these energies in meV per Ce, by the share of Ce–Ce pairs that are opposed: parallel, −8.6; this order (all at 4.65 Å), −5.8; 2/3 at 4.65 Å (0.4 μB on Ce), −3.2; no moments, 0. With the full k-points, and relaxed only where that promised a gain, this state lies 5.3 meV per Ce below parallel spins. Relaxing this order promised next to no gain, so its structure is the one to which the parallel start relaxed.", "Band gap (PBE+D3): none, so it is a metal. The density of states at the Fermi level, averaged over about 0.1 eV, is 1.12 per eV per atom."]}, "run_times": {"this_calculation": ["PBE+D3 single point, 9 runs: from 4 s (4 atoms, 500 k-points, light settings) to 1.7 min (8 atoms, 250 k-points, spin-polarised, light settings) on 4 vCPUs (Intel Xeon), summing to 5.4 min.", "PBE+D3 relaxation, 4 runs (4 atoms, 4 steps): from 18 s (500 k-points) to 4.3 min (2,000 k-points, spin-polarised) on 4 vCPUs (Intel Xeon), summing to 7.8 min.", "PBE+D3 single point with band energies (8 atoms, 10×10×10 k-mesh, bands at 45 k-points, spin-polarised): 2.0 min on 4 vCPUs (Intel Xeon).", "s-dftd3, D3 dispersion energies at several volumes (4 atoms): 1 s on 4 vCPUs (Intel Xeon).", "Together these used 61 vCPU-minutes."]}}